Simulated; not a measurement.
{"formula": "C7H7CaNO6", "space_group": "C2/c", "property": "electric field gradients and quadrupole couplings", "method": {"name": "r²SCAN+rVV10", "program": "dft", "known_error": "In our tests on 74 crystals, 83 quadrupole couplings of various elements lay typically 10% from the measured ones, and within 25% four times in five, though small ones can be far off."}, "notes": ["The gradients are for atoms at rest. Vzz is the tensor's principal value of largest size. A coupling is the size of eQVzz/h, for the isotope's tabulated quadrupole moment Q (Stone, IAEA, INDC(NDS)-0833, 2021). A site's number counts its element's sites in the structure's order.", "Our tests had no ²H, and no ¹⁴N in a molecule. Where water or a CH₃, NH₃ or NH₄ group turns, a measured coupling is an average, and can be far smaller.", "The remaining notes are on the crystal's structure and ground state.", "The gap in r²SCAN+rVV10 is typically 20 to 30% too narrow, by our tests."], "caution": "Some of these results are doubtful; see the notes after them.", "values": {"sites": {"Ca": {"Vzz_1e21_V_per_m2": -1.75, "asymmetry": 0.78, "isotope": "43Ca", "quadrupole_coupling_size_MHz": 1.72, "highest_NQR_line_MHz": 0.346}, "C1": {"Vzz_1e21_V_per_m2": 4.4, "asymmetry": 0.09}, "C2": {"Vzz_1e21_V_per_m2": 3.76, "asymmetry": 0.58}, "C3": {"Vzz_1e21_V_per_m2": 2.48, "asymmetry": 0.32}, "C4": {"Vzz_1e21_V_per_m2": 3.65, "asymmetry": 0.21}, "O1": {"Vzz_1e21_V_per_m2": -13.5, "asymmetry": 0.82, "isotope": "17O", "quadrupole_coupling_size_MHz": 8.34, "highest_NQR_line_MHz": 2.27}, "O2": {"Vzz_1e21_V_per_m2": -12.2, "asymmetry": 0.63, "isotope": "17O", "quadrupole_coupling_size_MHz": 7.58, "highest_NQR_line_MHz": 2.13}, "O3": {"Vzz_1e21_V_per_m2": -12.0, "asymmetry": 0.62, "isotope": "17O", "quadrupole_coupling_size_MHz": 7.42, "highest_NQR_line_MHz": 2.09}, "N": {"Vzz_1e21_V_per_m2": -8.83, "asymmetry": 0.26, "Vzz_axis": "along b", "isotope": "14N", "quadrupole_coupling_size_MHz": 4.36, "highest_NQR_line_MHz": 3.56}, "H1": {"Vzz_1e21_V_per_m2": 2.74, "asymmetry": 0.03, "isotope": "2H", "quadrupole_coupling_size_MHz": 0.189, "highest_NQR_line_MHz": 0.143}, "H2": {"Vzz_1e21_V_per_m2": 3.47, "asymmetry": 0.14, "isotope": "2H", "quadrupole_coupling_size_MHz": 0.24, "highest_NQR_line_MHz": 0.188}, "H3": {"Vzz_1e21_V_per_m2": 3.33, "asymmetry": 0.14, "isotope": "2H", "quadrupole_coupling_size_MHz": 0.23, "highest_NQR_line_MHz": 0.181}, "H4": {"Vzz_1e21_V_per_m2": 2.82, "asymmetry": 0.05, "isotope": "2H", "quadrupole_coupling_size_MHz": 0.195, "highest_NQR_line_MHz": 0.149}}}, "structure": {"cell": {"a": 10.224, "b": 12.604, "c": 7.235, "beta": 107.01}, "sites": [["Ca", "4e", 0, 0.1556, 0.25], ["C", "4e", 0, 0.5749, 0.25], ["C", "8f", 0.1075, 0.4084, 0.2322], ["C", "8f", 0.1146, 0.4813, 0.7382], ["C", "8f", 0.2446, 0.4286, 0.7324], ["O", "8f", 0.0657, 0.1745, 0.5824], ["O", "8f", 0.1553, 0.0128, 0.2698], ["O", "8f", 0.248, 0.1713, 0.2683], ["N", "4e", 0, 0.3537, 0.25], ["H", "4e", 0, 0.661, 0.25], ["H", "8f", 0.0951, 0.1115, 0.6629], ["H", "8f", 0.1281, 0.2321, 0.6432], ["H", "8f", 0.1913, 0.3622, 0.2118]], "relaxed_in": "r²SCAN+rVV10", "starting_structure": "a measured one from the Crystallography Open Database"}, "ground_state": {"method": "r²SCAN+rVV10", "program": "dft", "energy_above_hull_meV_per_atom": 149, "magnetic_order": "none"}, "notes_on_the_results": {"notes": ["By Löwdin's projections, N's p orbital along the axis of Vzz holds 1.58 electrons, and the two across it 1.16 each on average. These counts move charge from anions to cations, so they compare only between sites with like neighbours, and to about 0.03 electron. In our tests such counts followed large changes of a gradient, but not always those of about 10%.", "Where the asymmetry is near 1, Vzz's sign and axis say little.", "The remaining notes are on the crystal's structure and ground state.", "Its volume ends 5% smaller than in the measured structure from which it began. The calculation leaves out thermal and zero-point expansion.", "The crystal's relaxation began in space group Cc with 44 atoms in the primitive cell, and ended within 0.03 Å of the higher symmetry of space group C2/c."]}, "run_times": {"this_property": ["r²SCAN+rVV10 single point with electric field gradients (44 atoms, 96 k-points): 31 s on 16 vCPUs (AMD EPYC).", "r²SCAN+rVV10 single point (44 atoms, 96 k-points): 42 s on 16 vCPUs (AMD EPYC).", "Together these used 19 vCPU-minutes."]}}